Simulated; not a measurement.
{"formula": "LiTlZnCl4", "space_group": "P2_1/m", "property": "relaxed structure and formation energy", "method": {"name": "r²SCAN+rVV10", "program": "our DFT code"}, "notes": ["A learned potential took the relaxation's first steps, and DFT finished it. No distortion of lower symmetry was looked for, except any that an order of spins or orbitals brings, so the crystal may be unstable against one.", "The values with spin–orbit coupling rest on a further run, with no atom moved. All the others leave it out. In our tests on six compounds, our DFT code and VASP differed by 0.01 eV per atom on average in the coupling's effect on the formation energy.", "The hull is built from a list of measured and predicted phases of these elements, in the same method. Most of those were relaxed by a learned potential and then loosely by DFT, which in a few left the potential's cell as it was.", "Without spin–orbit coupling, which lowers free atoms of Tl, Pb, Bi and Po, the cohesive energy is too high.", "A label such as Cl1 counts that element's sites, in the structure's order.", "The formation energy is relative to bcc Li, hcp Tl, hcp Zn and Cl₂ molecules.", "Our list of phases has no other structure of this formula, so none was compared.", "Without spin–orbit coupling, the gap in r²SCAN+rVV10 of a halide of Tl or Pb is typically about 10% too narrow.", "With spin–orbit coupling a gap in r²SCAN+rVV10 is usually too narrow, so it needn't be nearer the real one than the gap without."], "structure": {"cell": {"a": 5.983, "b": 6.843, "c": 8.618, "beta": 106.41}, "sites": [["Li", "2e", 0.1375, 0.25, 0.4979], ["Tl", "2e", 0.2396, 0.25, 0.063], ["Zn", "2e", 0.7741, 0.25, 0.6813], ["Cl", "2e", 0.5031, 0.25, 0.4441], ["Cl", "2e", 0.6624, 0.25, 0.908], ["Cl", "4f", 0.0448, 0.0043, 0.7059]], "relaxed_in": "r²SCAN+rVV10", "before_relaxation": {"source": "a calculated one from the Alexandria database", "space_group": "P2_1/m", "cell": {"a": 6.299, "b": 7.095, "c": 8.702, "beta": 104.44}, "sites": [["Li", "2e", 0.1329, 0.25, 0.4976], ["Tl", "2e", 0.2328, 0.25, 0.0541], ["Zn", "2e", 0.7583, 0.25, 0.6823], ["Cl", "2e", 0.4947, 0.25, 0.4556], ["Cl", "2e", 0.6671, 0.25, 0.9185], ["Cl", "4f", 0.0177, 0.0098, 0.7007]]}}, "values": {"formation_energy_eV_per_atom": -1.549, "energy_above_hull_meV_per_atom": 34, "cohesive_energy_eV_per_atom": 3.11, "band_gap_eV": 4.69, "gap_is_direct": false, "least_direct_gap_eV": 4.79, "density_g_per_cm3": 4.11, "volume_Å3_per_atom": 24.18, "magnetic_order": "none", "formation_energy_with_spin_orbit_eV_per_atom": -1.521, "band_gap_with_spin_orbit_eV": 4.35, "least_direct_gap_with_spin_orbit_eV": 4.44, "dimensions_of_bonding": 3, "is_polar": false, "nearest_neighbours_Å": {"Zn–Cl": 2.22, "Li–Cl": 2.36, "Tl–Cl": 3.18}, "neighbours": {"Li": "5 Cl (1 at 2.36, 2 at 2.49 and 2 at 2.63 Å) [distorted LiCl₅ square pyramid]", "Tl": "9 Cl at 3.18 to 3.47 Å", "Zn": "4 Cl (1 at 2.22, 1 at 2.24 and 2 at 2.30 Å) [ZnCl₄ tetrahedron, angles 94 to 119°]", "Cl1": "1 Zn at 2.22 Å, 1 Li at 2.36 Å and 1 Tl at 3.22 Å", "Cl2": "1 Zn at 2.24 Å and 4 Tl (1 at 3.18, 1 at 3.33 and 2 at 3.47 Å)", "Cl3": "1 Zn at 2.30 Å, 2 Li at 2.49 and 2.63 Å and 2 Tl at 3.41 and 3.44 Å"}, "shortest_distances_of_other_pairs_Å": {"Li–Zn": 3.03, "Tl–Zn": 3.66, "Li–Li": 3.8, "Li–Tl": 3.96}, "lowest_mixture_of_other_formulas": [{"formula": "Li2ZnCl4", "space_group": "Fd-3m", "share_of_atoms": 0.5, "formation_energy_eV_per_atom": -1.831, "structure_is_from": "the Materials Project"}, {"formula": "Tl2ZnCl4", "space_group": "P2_1/m", "share_of_atoms": 0.5, "formation_energy_eV_per_atom": -1.335, "structure_is_by_analogy": true}], "energy_above_that_mixture_meV_per_atom": 34}, "notes_on_the_results": {"notes": ["Through its 5 Cl, Li shares a face with 1 Tl, edges with 2 Li, 1 Tl and 1 Zn, and corners with 4 Tl and 3 Zn. Through its 9 Cl, Tl shares faces with 1 Li, 2 Tl and 1 Zn, edges with 1 Li, 2 Tl and 2 Zn, and corners with 4 Li, 4 Tl and 2 Zn. Through its 4 Cl, Zn shares a face with 1 Tl, edges with 1 Li and 2 Tl, and corners with 3 Li and 2 Tl.", "No moments survive from a start with parallel spins.", "The band gap is indirect, from Γ to a point near k = (0.5, 0.42, 0). The least direct gap lies at a point near k = (0.45, 0.44, 0.01). Here k is in the reciprocal axes of the conventional cell."], "on_the_method": {"known_error": "On compounds with a large volume per atom in our tests, it missed measured formation enthalpies by 0.06 eV per atom and volumes by 1.7% on average. Its competing phases and elements may have used any of our builds. Put on one zero, their energies agreed within 0.13 meV per atom in nine of ten, but about one magnetic run in fifty ended in another state."}}, "run_times": {"relaxation_and_ground_state": ["The learned potential PET-MAD, first guess at the structure, which DFT may not use (14 atoms): 21 s on 4 vCPUs (AMD EPYC).", "Our DFT code, r²SCAN+rVV10 single point, 2 runs (14 atoms, 24 k-points): 7 s and 15 s (spin-polarised) on 4 vCPUs (Intel Xeon).", "Our DFT code, r²SCAN+rVV10 relaxation, 2 runs (14 atoms): 11 s (24 k-points, 8 steps) and 13 s (120 k-points, 2 steps) on 16 vCPUs (Intel Xeon).", "Our DFT code, r²SCAN+rVV10 single point with band energies, 3 runs (14 atoms, 30 k-points): from 9 s (bands at 53 k-points) to 14 s (bands at 87 k-points) on 16 vCPUs (Intel Xeon), summing to 34 s.", "Our DFT code, r²SCAN+rVV10 single point with band energies (14 atoms, 30 k-points, bands at 10 k-points): 8 s on 4 vCPUs (Intel Xeon).", "Our DFT code, r²SCAN+rVV10+SOC single point with band energies, 2 runs (14 atoms, 24 k-points): 5 s (bands at 16 k-points) and 19 s (with a search for the band edges over many further k-points) on 16 vCPUs.", "Together these used 25 vCPU-minutes."]}}